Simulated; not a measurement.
{"formula": "Ho3InN", "space_group": "Pm-3m", "property": "orbital make-up of the electronic states", "method": {"name": "r²SCAN, with Löwdin's projections of the states", "program": "our DFT code", "known_error": "In our tests on 61 crystals, our DFT code and VASP agreed within 0.05 eV on a centre and 1 point on a share nine times in ten, but another choice of orbitals often changes a share by 10 to 60% of itself, and typically moves a centre by 0.1 eV, or by 0.3 for an early metal's d and 0.7 for a metal's p."}, "notes": ["Our DFT code projects the states on free atoms' orbitals, made orthogonal by Löwdin's method, and our own script averages over energy, so counts and shares are approximate.", "A shell's centre is the mean energy of the middle 80% of its filled states, over all its element's atoms, and its marks are the means around their 10% and 90% points. Its count includes its share of the bonds, so a formally empty shell has one too.", "What a shell has below the lowest energy that is counted, as in the 2s bands of N, O and F, is left out, so its count can be short.", "Energies are from the Fermi level, and states are counted down to −12 eV, or −17 for In 5s. A shell may have gaps between its marks, so its centre is a mean and needn't be a level. Weight in a distant band can pull a mark far out, and the centre too.", "Densities of states are of both spins, and are converged to about 5%, except beside narrow peaks and in dips. Those at the Fermi level are averaged over about 0.1 eV, so beside a steep edge they take in its tail.", "The rest of the states lies in shells that aren't named, such as most elements' outer s, or in no orbital, as between the atoms. Most metals' empty p shells aren't projected on, so their neighbours' counts and shares take in part of that weight.", "The d shell of Ho is wide enough to take in part of the neighbours' states, so its weight in the filled states and at the Fermi level can be too high.", "These states are calculated without spin–orbit coupling, which would split In 5p.", "The remaining notes are on the crystal's structure and ground state.", "Ho is calculated as trivalent, with its 4f electrons held in the core, so their moment and levels are left out. Its PAW file is pslibrary's, regenerated with an added f projector that was set by agreement with VASP."], "values": {"filled_shells": {"Ho 5d": {"electrons_per_atom": 1.9, "centre_eV": -2.48, "lower_mark_eV": -5.4, "upper_mark_eV": -0.4}, "In 5s": {"electrons_per_atom": 1.1, "centre_eV": -6.15, "lower_mark_eV": -6.8, "upper_mark_eV": -4.5}, "In 5p": {"electrons_per_atom": 2.5, "centre_eV": -1.97, "lower_mark_eV": -3.6, "upper_mark_eV": -1.3}, "N 2p": {"electrons_per_atom": 4.1, "centre_eV": -4.1, "lower_mark_eV": -5.3, "upper_mark_eV": -2.9}}, "states_at_the_fermi_level_per_eV_per_atom": 0.36, "mean_states_per_eV_per_atom_in_ranges_from_the_fermi_level": {"−1.5 to 0 eV": 0.42, "−0.3 to 0 eV": 0.35, "0 to 0.3 eV": 0.4, "0 to 1.5 eV": 0.71}, "shares_at_the_fermi_level_percent": {"Ho 5d": 94, "N 2p": 2, "In 5p": 1, "the rest": 3}, "states_at_the_fermi_level_per_eV_per_atom_of_its_element": {"Ho 5d": 0.57, "In 5s": 0.001, "In 5p": 0.011, "N 2p": 0.032}}, "structure": {"cell": {"a": 4.76}, "sites": [["Ho", "3c", 0, 0.5, 0.5], ["In", "1a", 0, 0, 0], ["N", "1b", 0.5, 0.5, 0.5]], "relaxed_in": "r²SCAN", "starting_structure": "a measured one from the Crystallography Open Database"}, "ground_state": {"method": "r²SCAN", "program": "our DFT code", "energy_above_hull_meV_per_atom": 0, "magnetic_order_without_4f_moments": "none"}, "notes_on_the_results": {"notes": ["Within 1.5 eV of the Fermi level the density of states, per eV and atom and averaged over about 0.1 eV, is highest (2.05) at the upper end of that range. Within 1.5 eV of the Fermi level it is lowest (0.061) at −0.90 eV."]}, "run_times": {"this_property": ["Our DFT code, r²SCAN single point with density of states (5 atoms, 8×8×8 k-mesh, 14×14×14 k-mesh for the density of states): 14 s on 4 vCPUs (AMD EPYC)."]}}